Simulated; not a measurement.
{"formula": "Tl2Ag2ZrS4", "space_group": "C2/m", "property": "effective masses", "method": {"name": "r²SCAN without spin–orbit coupling or phonons, as the bare bands' conductivity masses, averaged over each edge's carriers at 300 K", "program": "The DFT code and BoltzTraP2 26.3.1", "known_error": "In our tests against HSE06 with spin–orbit coupling, r²SCAN's mean masses were 8% off for the electrons of 12 semiconductors and 13% off for the holes of nine, which were mostly too light."}, "notes": ["A carrier's mass is the harmonic mean over directions.", "The distance to the next band is the least at one k-point, among the states within 0.1 eV of the edge.", "Coordinates of k are in the reciprocal axes of the conventional cell.", "The remaining notes are on the crystal's structure and ground state.", "r²SCAN puts Cu's and Ag's filled d levels too high, so such a compound's gap is typically 0.6 to 1.1 eV too narrow, and can close."], "values": {"electron_mass_mₑ": 0.74, "electron_masses_by_direction_mₑ": {"along b": 0.31, "at 17° from c": 1.6, "at 17° from the normal to the bc plane": 5.0}, "electron_density_of_states_mass_mₑ": 1.2, "effective_density_of_conduction_states_at_300_K_per_cm3": 3.2e+19, "conduction_bottom_at": "Γ", "distance_to_the_next_conduction_band_eV": 0.53, "hole_mass_mₑ": 0.85, "hole_masses_by_direction_mₑ": {"along b": 0.56, "at 8° from the normal to the bc plane": 0.81, "at 8° from c": 2.0}, "hole_density_of_states_mass_mₑ": 1.6, "effective_density_of_valence_states_at_300_K_per_cm3": 5e+19, "valence_top_at": "zone-boundary point k = (1, 0, 0)", "distance_to_the_next_valence_band_eV": 0.1}, "structure": {"cell": {"a": 14.958, "b": 3.902, "c": 7.695, "beta": 111.76}, "sites": [["Tl", "4i", 0.142, 0, 0.5672], ["Ag", "4i", 0.3228, 0, 0.0403], ["Zr", "2a", 0, 0, 0], ["S", "4i", 0.1869, 0, 0.1914], ["S", "4i", 0.4981, 0, 0.2277]], "relaxed_in": "r²SCAN", "starting_structure": "a calculated one from the Alexandria database"}, "ground_state": {"method": "r²SCAN", "program": "dft", "energy_above_hull_meV_per_atom": 38, "magnetic_order": "none"}, "run_times": {"this_property": ["r²SCAN single point with band energies (9 atoms, 48 k-points, bands at 86 k-points): 24 s on 4 vCPUs (Intel Xeon).", "r²SCAN single point with band energies, 4 runs (9 atoms, 48 k-points): from 10 s (bands at 320 k-points) to 16 s (bands at 254 k-points) on 16 vCPUs (Intel Xeon), summing to 51 s.", "BoltzTraP2, band interpolation and Boltzmann transport (9 atoms, 4 bands, 593 irreducible k-points): 6 s on 4 vCPUs (Intel Xeon).", "Together these used 16 vCPU-minutes."]}}